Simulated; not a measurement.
{"formula": "InGeSe", "space_group": "R-3m", "property": "band gap under pressure", "method": {"name": "r²SCAN+rVV10, from cells of slightly less and more volume with the shape and atoms relaxed, at 0 K", "program": "dft", "known_error": "In our tests of r²SCAN on nine mostly stiff crystals without moments, the gap's dE/d ln V was on average 1.0 eV from the measured one and its dE/dP 7 meV per GPa, though a soft crystal's error per GPa can be many times that."}, "notes": ["Its molecules, chains or layers are only weakly bound to one another, so the modulus, and any slope per GPa, is rough."], "caution": "Some of these results are doubtful; see the notes after them.", "values": {"gap_slope_with_pressure_meV_per_GPa": 18.1, "gap_slope_with_log_volume_eV": -0.59, "least_direct_gap_slope_with_log_volume_eV": -0.59, "hydrostatic_bulk_modulus_GPa": 32.6}, "structure": {"cell": {"a": 4.016, "c": 35.148}, "sites": [["In", "6c", 0, 0, 0.2529], ["Ge", "6c", 0, 0, 0.1784], ["Se", "6c", 0, 0, 0.378]], "relaxed_in": "r²SCAN+rVV10", "starting_structure": "a calculated one from the Alexandria database"}, "ground_state": {"method": "r²SCAN+rVV10", "program": "dft", "energy_above_hull_meV_per_atom": 6, "band_gap_eV": 0.4, "magnetic_order": "none"}, "notes_on_the_results": {"notes": ["With 2% less and more volume (steps of 0.02 in ln V), and the shape and atoms relaxed, the pressure changes by +0.73 and −0.58 GPa, which is a bulk modulus of 32.6 GPa. Each 1% of volume changes a by 0.21% and c by 0.58%.", "The r²SCAN+rVV10 gap changes by +15 meV when squeezed and by −9 meV when stretched, so dE/d ln V is −0.59 eV and dE/dP is 18.1 meV per GPa. The two sides differ, so that slope is rough.", "The gap stays direct, so the least direct gap has nearly the same slope.", "A slope of under 1 eV in the volume is within the method's error, so even its sign is unsure.", "The remaining notes are on the crystal's structure and ground state.", "In r²SCAN+rVV10, a gap as narrow as this crystal's is often half the real one, or less."]}, "run_times": {"this_property": ["r²SCAN+rVV10 relaxation in a fixed cell, 7 runs (6 atoms, 338 k-points): from 5 s (1 step) to 36 s (3 steps) on 16 vCPUs, summing to 2.1 min.", "r²SCAN+rVV10 single point with band energies, 3 runs (6 atoms): from 9 s (169 k-points, bands at 20 k-points) to 14 s (169 k-points, bands at 22 k-points) on 4 vCPUs, summing to 32 s.", "Together these used 37 vCPU-minutes."]}}